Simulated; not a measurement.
{"series": "TaF5* → TaF4* + F* on TaSi₂(10-12)", "what_changes": "the layer that covers the face", "about": "These values are gathered from the members' own records, and the series may have further members that aren't given here. A pair of members is compared in the methods that have both. The methods disagree on it if two put it in opposite orders, each by more than any stated margin, and it's otherwise too close to tell if one is within that margin. Signs are counted likewise. A percentage is null where the mean size is within the margin. Agreement between methods doesn't show that they're right.", "quantities": [{"quantity": "the top above the free molecule, in eV", "methods_and_checks": ["Plane-wave PAW DFT. rev-vdW-DF2 made the structures and vibrations, from starts that learned potentials proposed, and r²SCAN+rVV10, optB88-vdW and RPBE are single points on those structures. optB88-vdW is close kin to rev-vdW-DF2, so their agreement shows little. RPBE has no dispersion, so it binds large fragments too weakly, to the slab and to each other. A star marks what is adsorbed. Energies are electronic, with no zero-point energy unless they say so. PET-MAD ran with D3 dispersion. A covered cell keeps its whole layer, and no barrier to getting through that is counted. Against 15 barriers of small molecules on Ru, Rh, Ir and NiAl, derived from measurements (three are those of functionals that match molecular beams, one of them RPBE), the mean absolute error was 0.41 eV (46% of the mean size) in rev-vdW-DF2, 0.50 (55%) in r²SCAN+rVV10, 0.35 (39%) in optB88-vdW and 0.16 (18%) in RPBE. On average rev-vdW-DF2 put the 7 from the gas 0.56 eV (77%) too low, the 5 splittings on the surface 0.29 eV (31%) too low and the 3 recombinations 0.28 eV (22%) too high. In rev-vdW-DF2, 29 differences between them of over 0.2 eV (0.87 on average) were 58% off, and 86% had the right sign. So rev-vdW-DF2 missed our pass mark (0.2 eV and 25%, with differences under 50% off and 85% right in sign). RPBE met it. Trends between faces are barely tested. No measured case had a halogen, a precursor or a large ligand, or was on Mo or a silicide. That check is of clean faces. Among spectators only two values were checked, water's binding among O on Ru and CO's barrier to burning among O on Rh (with 0.44 of a layer, against the measured 0.5), and the mean absolute error was 0.18 eV (20% of the mean size) in rev-vdW-DF2, 0.33 (37%) in r²SCAN+rVV10, 0.18 (21%) in optB88-vdW and 0.27 (30%) in RPBE. These are too few for a pass."], "members": [{"member": "none", "rev-vdW-DF2": -0.31, "r²SCAN+rVV10": -0.5, "optB88-vdW": -0.41, "RPBE": 0.7}, {"member": "N(CH3)2*, 6 in the cell, or 3.9 a nm²", "note": "Its own record lists doubts. ", "rev-vdW-DF2": 0.79, "r²SCAN+rVV10": 0.31, "optB88-vdW": 0.69, "RPBE": 3.08}, {"member": "CH3*, 10 in the cell, or 6.5 a nm²", "note": "Its own record lists doubts. ", "rev-vdW-DF2": 0.24, "r²SCAN+rVV10": -0.07, "optB88-vdW": 0.01, "RPBE": 1.71}, {"member": "I*, 10 in the cell, or 6.5 a nm²", "note": "Its own record lists doubts.", "rev-vdW-DF2": 1.0, "r²SCAN+rVV10": 0.98, "optB88-vdW": 0.86, "RPBE": 2.1}, {"member": "Cl*, 12 in the cell, or 7.9 a nm²", "note": "Its own record lists doubts. ", "r²SCAN+rVV10": 1.21, "optB88-vdW": 1.15, "RPBE": 2.85}, {"member": "Si*, 18 in the cell, or 11.8 a nm²", "rev-vdW-DF2": -0.63, "r²SCAN+rVV10": -0.9, "optB88-vdW": -0.76, "RPBE": 0.08}, {"member": "H*, 21 in the cell, or 13.8 a nm²", "note": "Its own record lists doubts. ", "rev-vdW-DF2": 0.29, "r²SCAN+rVV10": 0.1, "optB88-vdW": 0.16, "RPBE": 1.18}, {"member": "F*, 24 in the cell, or 15.7 a nm²", "note": "Its own record lists doubts. ", "r²SCAN+rVV10": -0.36, "optB88-vdW": -0.3, "RPBE": 1.06}, {"member": "Si*, 24 in the cell, or 15.7 a nm²", "note": "Its own record lists doubts. ", "rev-vdW-DF2": -0.86, "r²SCAN+rVV10": -1.16, "optB88-vdW": -1.11, "RPBE": -0.1}, {"member": "Ta*, 27 in the cell, or 17.7 a nm²", "note": "Its own record lists doubts. ", "rev-vdW-DF2": -4.15, "r²SCAN+rVV10": -4.99, "optB88-vdW": -4.31, "RPBE": -2.49}]}]}